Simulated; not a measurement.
{"material": "amorphous LaTaO₄ on GaSb", "family": "amorphous insulators on silicon, germanium and other cubic channels", "design": {"channel": "GaSb", "host": "La", "guest": "Ta", "share": 0.5, "nitrogen": 0}, "what": "one periodic stack of amorphous LaTaO₄ and GaSb(001), with two interfaces", "formula": "Ga48La24Ta24O108Sb40", "method": "A stack is periodic, with two abrupt interfaces on GaSb(001), and has no native oxide, interlayer, hydrogen or fixed charge. Both of the channel's faces end in Ga. The insulator has just enough extra anions to take the electrons of the faces' cut bonds. The insulator was melted and quenched between the faces by the learned potential PET-MAD, with every mass set to 25 u, under restraints that keep the channel whole, its back bonds free of anions, the anions apart and the film unpolarised. Then r²SCAN relaxed it for up to about eight steps at one k-point, with the channel's inner planes held, and lined up the two sides by the potentials at their atoms. The insulator's edges are medians over 6 cells of the glass alone, which PET-MAD quenched and r²SCAN relaxed. They are from PBE0 with 1/ε∞ of exact exchange, in one snapshot of PET-MAD's zero-point and 300 K vibrations. The channel's edges are HSE06's at r²SCAN's lattice, with the valence edge raised as spin–orbit coupling raises r²SCAN's. The code is our DFT code, but for the channel's lattice and spin–orbit shift and the glass's ε∞, which are VASP's.", "check_against_measurements": {"summary": "This method failed its check, against internal photoemission from one group on 12 channels and photoemission from seven groups on silicon. Between channels, a change in the insulator's conduction edge over the channel's valence edge was 0.68 eV off (root mean square), where 0.5 was allowed and predicting no change gives 0.70. A change of insulator was 0.69 eV off for electrons, against 0.64, and 0.87 for holes, against 0.92. Without silica, both were about twice as far off as predicting no change. Against internal photoemission, the conduction edges of insulators other than silica lay 0.5 eV too low on silicon, on average, and 0.5 eV too high on germanium. Barriers for holes were 0.7 eV too high on average, and Al₂O₃'s and HfO₂'s on silicon 0.9 to 2.3 eV too high. Nine of the alloy channels weren't compared, SiGe among them. The channel's gap, which the barrier for electrons subtracts, is unchecked, as are the density, the permittivity and the bonds.", "properties": {}}, "caveats": ["The potential feels no long-range field, and it sets where the ions near the interface end up, and so the interface's dipole. Melting eight pairs again in r²SCAN moved their mean barriers by up to 0.7 eV, and the standard errors leave that out.", "A stack has a gap if r²SCAN gives it over 0.3 eV at its one k-point. The others are averaged in, and the mean is unsound if they are the majority.", "By our own rule, a cell is partly crystallised if its cations' strongest Bragg peak is over half a perfect crystal's. Glassy ones have 0.15 to 0.4 of it, and some lie between.", "The hybrid's gaps of these glasses can miss those of real films by about 2 eV either way. Silica's is 9.9 eV against a measured 8.9 (Afanas'ev and Stesmans, 2000)."], "this_stack": {"electron_barrier_ev": 1.946, "hole_barrier_ev": 3.335, "r2scan_gap_at_one_k_point_ev": 1.198}, "mean_of_all_stacks": {"electron_barrier_ev": 2.009, "hole_barrier_ev": 3.271, "percent_with_a_gap": 100.0}, "partly_crystallised": false, "strongest_bragg_peak_of_the_cations": 0.147, "mean_atom_of_the_channel_faces": {"bonds_to_insulator_anions": 2.125, "bonds_to_insulator_cations": 0.0, "bonds_along_the_face": 0.0, "share_with_under_four_bonds": 0.0}, "largest_force_left_ev_angstrom": 0.461, "quench_ps": 14.7, "structure_from_learned_potential": {"lattice_angstrom": [[12.272, 0.0, 0.0], [0.0, 12.272, 0.0], [0.0, 0.0, 33.083]], "sites_fractional": [["Ga", 0.0326, 0.0194, 0.4535], ["Ga", 0.2244, 0.2286, 0.4589], ["Ga", 0.9882, 0.4885, 0.4641], ["Ga", 0.2669, 0.7436, 0.4571], ["Ga", 0.4636, 0.9569, 0.473], ["Ga", 0.7876, 0.2956, 0.4644], ["Ga", 0.5254, 0.5089, 0.4601], ["Ga", 0.7186, 0.7178, 0.4699], ["Sb", 0.1176, 0.3724, 0.4155], ["Sb", 0.3801, 0.1164, 0.4224], ["Sb", 0.1312, 0.8651, 0.4137], ["Sb", 0.3804, 0.6102, 0.4137], ["Sb", 0.6363, 0.3738, 0.4152], ["Sb", 0.8739, 0.1302, 0.4195], ["Sb", 0.6209, 0.8712, 0.4238], ["Sb", 0.8713, 0.6275, 0.4206], ["Ga", 0.9957, 0.2473, 0.3697], ["Ga", 0.2548, 0.0013, 0.3712], ["Ga", 0.9955, 0.746, 0.3709], ["Ga", 0.2462, 0.494, 0.3699], ["Ga", 0.5002, 0.2457, 0.3728], ["Ga", 0.7462, 0.9967, 0.3741], ["Ga", 0.5019, 0.7507, 0.3719], ["Ga", 0.7544, 0.5042, 0.3702], ["Sb", 0.125, 0.125, 0.3246], ["Sb", 0.375, 0.375, 0.3246], ["Sb", 0.125, 0.625, 0.3246], ["Sb", 0.375, 0.875, 0.3246], ["Sb", 0.625, 0.125, 0.3246], ["Sb", 0.875, 0.375, 0.3246], ["Sb", 0.625, 0.625, 0.3246], ["Sb", 0.875, 0.875, 0.3246], ["Ga", 0.0, 0.0, 0.2782], ["Ga", 0.25, 0.25, 0.2782], ["Ga", 0.0, 0.5, 0.2782], ["Ga", 0.25, 0.75, 0.2782], ["Ga", 0.5, 0.0, 0.2782], ["Ga", 0.75, 0.25, 0.2782], ["Ga", 0.5, 0.5, 0.2782], ["Ga", 0.75, 0.75, 0.2782], ["Sb", 0.125, 0.375, 0.2318], ["Sb", 0.375, 0.125, 0.2318], ["Sb", 0.125, 0.875, 0.2318], ["Sb", 0.375, 0.625, 0.2318], ["Sb", 0.625, 0.375, 0.2318], ["Sb", 0.875, 0.125, 0.2318], ["Sb", 0.625, 0.875, 0.2318], ["Sb", 0.875, 0.625, 0.2318], ["Ga", 0.0, 0.25, 0.1855], ["Ga", 0.25, 0.0, 0.1855], ["Ga", 0.0, 0.75, 0.1855], ["Ga", 0.25, 0.5, 0.1855], ["Ga", 0.5, 0.25, 0.1855], ["Ga", 0.75, 0.0, 0.1855], ["Ga", 0.5, 0.75, 0.1855], ["Ga", 0.75, 0.5, 0.1855], ["Sb", 0.125, 0.125, 0.1391], ["Sb", 0.375, 0.375, 0.1391], ["Sb", 0.125, 0.625, 0.1391], ["Sb", 0.375, 0.875, 0.1391], ["Sb", 0.625, 0.125, 0.1391], ["Sb", 0.875, 0.375, 0.1391], ["Sb", 0.625, 0.625, 0.1391], ["Sb", 0.875, 0.875, 0.1391], ["Ga", 0.0054, 0.9978, 0.0942], ["Ga", 0.2564, 0.243, 0.0949], ["Ga", 0.0038, 0.4969, 0.0916], ["Ga", 0.2449, 0.7576, 0.091], ["Ga", 0.5021, 0.9943, 0.0914], ["Ga", 0.7521, 0.2495, 0.0941], ["Ga", 0.4996, 0.5041, 0.0921], ["Ga", 0.7519, 0.7483, 0.0914], ["Sb", 0.1471, 0.3777, 0.0492], ["Sb", 0.3673, 0.1131, 0.0463], ["Sb", 0.1059, 0.8661, 0.0458], ["Sb", 0.3805, 0.6344, 0.0436], ["Sb", 0.6321, 0.3769, 0.0487], ["Sb", 0.896, 0.1428, 0.0507], ["Sb", 0.6365, 0.8796, 0.0424], ["Sb", 0.8764, 0.621, 0.0428], ["Ga", 0.051, 0.2369, 0.0023], ["Ga", 0.2011, 0.022, 0.0031], ["Ga", 0.9462, 0.7535, 0.986], ["Ga", 0.2988, 0.4707, 0.0017], ["Ga", 0.4869, 0.2612, 0.0117], ["Ga", 0.8021, 0.9957, 0.0081], ["Ga", 0.5356, 0.725, 0.9973], ["Ga", 0.7316, 0.5143, 0.9979], ["O", 0.9388, 0.3488, 0.7882], ["O", 0.0121, 0.9651, 0.5055], ["La", 0.1796, 0.8931, 0.6167], ["O", 0.742, 0.5046, 0.9407], ["O", 0.2032, 0.5101, 0.9592], ["Ta", 0.274, 0.1201, 0.7605], ["Ta", 0.0245, 0.2254, 0.8077], ["La", 0.9944, 0.5182, 0.8181], ["O", 0.2317, 0.4551, 0.6661], ["O", 0.14, 0.6521, 0.8245], ["O", 0.3058, 0.7456, 0.925], ["Ta", 0.7852, 0.6361, 0.726], ["La", 0.6622, 0.9195, 0.7295], ["La", 0.6818, 0.7035, 0.8212], ["La", 0.2653, 0.4052, 0.7389], ["O", 0.3367, 0.4206, 0.5794], ["O", 0.8918, 0.2358, 0.6769], ["Ta", 0.8097, 0.0209, 0.8314], ["O", 0.5228, 0.6602, 0.5741], ["O", 0.1475, 0.1229, 0.6396], ["La", 0.5973, 0.3934, 0.7463], ["O", 0.8416, 0.9751, 0.6225], ["Ta", 0.5134, 0.478, 0.8332], ["O", 0.5553, 0.3292, 0.8179], ["O", 0.1011, 0.1121, 0.9775], ["O", 0.1442, 0.3424, 0.8056], ["Ta", 0.7374, 0.174, 0.5546], ["La", 0.7348, 0.3297, 0.8572], ["O", 0.2436, 0.6719, 0.5067], ["O", 0.9298, 0.9639, 0.8886], ["La", 0.6668, 0.5639, 0.5538], ["O", 0.8794, 0.8874, 0.9828], ["O", 0.1337, 0.1206, 0.7891], ["O", 0.4666, 0.6235, 0.6531], ["O", 0.1026, 0.8264, 0.7747], ["O", 0.7906, 0.5404, 0.6733], ["Ta", 0.0907, 0.4663, 0.6475], ["Ta", 0.1385, 0.6417, 0.5485], ["Ta", 0.5193, 0.1678, 0.6941], ["O", 0.7827, 0.3677, 0.7252], ["O", 0.8525, 0.5201, 0.5912], ["Ta", 0.8582, 0.6282, 0.6316], ["O", 0.4812, 0.439, 0.5074], ["Ta", 0.8481, 0.5856, 0.905], ["O", 0.8835, 0.5743, 0.7605], ["O", 0.5583, 0.2114, 0.9643], ["Ta", 0.2707, 0.117, 0.6713], ["O", 0.6601, 0.5087, 0.8174], ["La", 0.9985, 0.8284, 0.8418], ["O", 0.7742, 0.2452, 0.9177], ["O", 0.6137, 0.4387, 0.6048], ["O", 0.9169, 0.7683, 0.6136], ["La", 0.438, 0.3237, 0.9176], ["O", 0.7094, 0.0682, 0.7951], ["Ta", 0.5582, 0.7298, 0.6302], ["O", 0.202, 0.028, 0.7157], ["O", 0.039, 0.9825, 0.5817], ["O", 0.4359, 0.5319, 0.932], ["O", 0.0331, 0.4061, 0.7039], ["O", 0.3694, 0.8379, 0.4775], ["O", 0.2434, 0.0009, 0.5565], ["O", 0.8366, 0.7373, 0.6825], ["La", 0.996, 0.3849, 0.5542], ["O", 0.2547, 0.3144, 0.5037], ["O", 0.8663, 0.458, 0.8683], ["O", 0.7077, 0.6857, 0.6149], ["O", 0.4498, 0.5228, 0.7856], ["O", 0.7014, 0.6563, 0.8913], ["O", 0.1477, 0.8633, 0.8833], ["O", 0.0803, 0.7531, 0.9598], ["Ta", 0.4316, 0.8734, 0.7959], ["La", 0.4415, 0.4255, 0.6394], ["O", 0.5242, 0.9748, 0.7705], ["Ta", 0.9225, 0.312, 0.7243], ["O", 0.6071, 0.5955, 0.9834], ["O", 0.0008, 0.5915, 0.6549], ["O", 0.5953, 0.9906, 0.9329], ["La", 0.9461, 0.1377, 0.9145], ["O", 0.9013, 0.6627, 0.8562], ["La", 0.8812, 0.8699, 0.5507], ["O", 0.229, 0.3254, 0.9157], ["O", 0.5015, 0.6174, 0.8643], ["O", 0.2342, 0.7289, 0.5836], ["O", 0.3349, 0.014, 0.7956], ["O", 0.8087, 0.0504, 0.5407], ["O", 0.5847, 0.3051, 0.676], ["Ta", 0.22, 0.7291, 0.7818], ["O", 0.1121, 0.5245, 0.5903], ["O", 0.836, 0.2626, 0.5844], ["O", 0.0344, 0.7421, 0.545], ["O", 0.7396, 0.0621, 0.8805], ["O", 0.5865, 0.4361, 0.8914], ["O", 0.8976, 0.1732, 0.8392], ["O", 0.5354, 0.7643, 0.7805], ["La", 0.771, 0.8824, 0.9193], ["O", 0.3926, 0.0951, 0.7182], ["O", 0.8935, 0.3841, 0.4891], ["O", 0.0913, 0.221, 0.8637], ["O", 0.5736, 0.1964, 0.8837], ["La", 0.4005, 0.7772, 0.5452], ["O", 0.6181, 0.6084, 0.4839], ["O", 0.3453, 0.243, 0.7802], ["O", 0.0299, 0.3444, 0.6232], ["O", 0.2447, 0.608, 0.7488], ["Ta", 0.893, 0.8774, 0.6597], ["O", 0.3358, 0.8103, 0.7521], ["O", 0.868, 0.7131, 0.9384], ["O", 0.0387, 0.9092, 0.6683], ["O", 0.5632, 0.2038, 0.7469], ["O", 0.2306, 0.2323, 0.7128], ["La", 0.7442, 0.3628, 0.6431], ["O", 0.3552, 0.4274, 0.8553], ["O", 0.3252, 0.7565, 0.8254], ["La", 0.2957, 0.609, 0.8748], ["Ta", 0.1005, 0.4324, 0.9302], ["La", 0.0268, 0.9861, 0.7401], ["La", 0.4573, 0.0539, 0.5876], ["O", 0.7673, 0.7404, 0.5213], ["La", 0.4554, 0.652, 0.7255], ["Ta", 0.2285, 0.3092, 0.8584], ["O", 0.703, 0.2526, 0.508], ["O", 0.4334, 0.218, 0.5504], ["Ta", 0.187, 0.8328, 0.9347], ["O", 0.5876, 0.7832, 0.6836], ["O", 0.0611, 0.1913, 0.5561], ["Ta", 0.3789, 0.3482, 0.5341], ["O", 0.7607, 0.7618, 0.7577], ["O", 0.602, 0.0533, 0.6788], ["O", 0.9813, 0.53, 0.9318], ["O", 0.9674, 0.1777, 0.7519], ["O", 0.5381, 0.7452, 0.9399], ["O", 0.4002, 0.2012, 0.6512], ["O", 0.9378, 0.9747, 0.802], ["Ta", 0.6583, 0.1387, 0.9277], ["O", 0.8504, 0.9476, 0.7081], ["O", 0.4846, 0.959, 0.528], ["O", 0.3233, 0.9937, 0.641], ["O", 0.3888, 0.3566, 0.9862], ["O", 0.7739, 0.8694, 0.8428], ["O", 0.6269, 0.144, 0.5898], ["O", 0.7842, 0.0639, 0.9578], ["O", 0.1398, 0.1131, 0.48], ["O", 0.6444, 0.5815, 0.7348], ["O", 0.2651, 0.9541, 0.9558], ["Ta", 0.5777, 0.5793, 0.9222], ["La", 0.4471, 0.8975, 0.9152], ["Ta", 0.1113, 0.0567, 0.5373], ["O", 0.4331, 0.4488, 0.711], ["La", 0.5061, 0.1388, 0.8139], ["O", 0.1307, 0.4641, 0.8745], ["O", 0.0606, 0.5284, 0.5121], ["O", 0.4854, 0.8496, 0.6078], ["La", 0.9697, 0.1414, 0.621], ["O", 0.482, 0.912, 0.8491], ["O", 0.3387, 0.2095, 0.8617], ["O", 0.0229, 0.31, 0.9523]]}, "structure_after_r2scan": {"lattice_angstrom": [[12.272, 0.0, 0.0], [0.0, 12.272, 0.0], [0.0, 0.0, 33.083]], "sites_fractional": [["Ga", 0.0331, 0.0223, 0.4551], ["Ga", 0.2232, 0.2296, 0.46], ["Ga", 0.9827, 0.4875, 0.4637], ["Ga", 0.2592, 0.748, 0.457], ["Ga", 0.4551, 0.9643, 0.4735], ["Ga", 0.7817, 0.2945, 0.4625], ["Ga", 0.5235, 0.5108, 0.4595], ["Ga", 0.7132, 0.7234, 0.4695], ["Sb", 0.1158, 0.3723, 0.4161], ["Sb", 0.3768, 0.1196, 0.4223], ["Sb", 0.1269, 0.8696, 0.4135], ["Sb", 0.3757, 0.6128, 0.4149], ["Sb", 0.6335, 0.3768, 0.4139], ["Sb", 0.8747, 0.1304, 0.4199], ["Sb", 0.6148, 0.8758, 0.4244], ["Sb", 0.869, 0.6307, 0.4213], ["Ga", 0.9956, 0.2472, 0.3697], ["Ga", 0.2547, 0.0018, 0.371], ["Ga", 0.9944, 0.7459, 0.3708], ["Ga", 0.2454, 0.4936, 0.3702], ["Ga", 0.4995, 0.246, 0.3724], ["Ga", 0.7455, 0.9969, 0.3745], ["Ga", 0.5004, 0.7508, 0.3725], ["Ga", 0.7555, 0.5061, 0.3701], ["Sb", 0.125, 0.125, 0.3246], ["Sb", 0.375, 0.375, 0.3246], ["Sb", 0.125, 0.625, 0.3246], ["Sb", 0.375, 0.875, 0.3246], ["Sb", 0.625, 0.125, 0.3246], ["Sb", 0.875, 0.375, 0.3246], ["Sb", 0.625, 0.625, 0.3246], ["Sb", 0.875, 0.875, 0.3246], ["Ga", 0.0, 0.0, 0.2782], ["Ga", 0.25, 0.25, 0.2782], ["Ga", 0.0, 0.5, 0.2782], ["Ga", 0.25, 0.75, 0.2782], ["Ga", 0.5, 0.0, 0.2782], ["Ga", 0.75, 0.25, 0.2782], ["Ga", 0.5, 0.5, 0.2782], ["Ga", 0.75, 0.75, 0.2782], ["Sb", 0.125, 0.375, 0.2318], ["Sb", 0.375, 0.125, 0.2318], ["Sb", 0.125, 0.875, 0.2318], ["Sb", 0.375, 0.625, 0.2318], ["Sb", 0.625, 0.375, 0.2318], ["Sb", 0.875, 0.125, 0.2318], ["Sb", 0.625, 0.875, 0.2318], ["Sb", 0.875, 0.625, 0.2318], ["Ga", 0.0, 0.25, 0.1855], ["Ga", 0.25, 0.0, 0.1855], ["Ga", 0.0, 0.75, 0.1855], ["Ga", 0.25, 0.5, 0.1855], ["Ga", 0.5, 0.25, 0.1855], ["Ga", 0.75, 0.0, 0.1855], ["Ga", 0.5, 0.75, 0.1855], ["Ga", 0.75, 0.5, 0.1855], ["Sb", 0.125, 0.125, 0.1391], ["Sb", 0.375, 0.375, 0.1391], ["Sb", 0.125, 0.625, 0.1391], ["Sb", 0.375, 0.875, 0.1391], ["Sb", 0.625, 0.125, 0.1391], ["Sb", 0.875, 0.375, 0.1391], ["Sb", 0.625, 0.625, 0.1391], ["Sb", 0.875, 0.875, 0.1391], ["Ga", 0.0024, 0.0, 0.093], ["Ga", 0.247, 0.2535, 0.0941], ["Ga", 0.0045, 0.4944, 0.09], ["Ga", 0.2421, 0.7583, 0.0907], ["Ga", 0.501, 0.9955, 0.0921], ["Ga", 0.7502, 0.2509, 0.0938], ["Ga", 0.4965, 0.5061, 0.0921], ["Ga", 0.7498, 0.7487, 0.091], ["Sb", 0.1498, 0.3905, 0.0446], ["Sb", 0.3649, 0.1188, 0.0497], ["Sb", 0.1051, 0.8666, 0.0436], ["Sb", 0.3741, 0.6339, 0.0432], ["Sb", 0.6245, 0.3758, 0.0481], ["Sb", 0.8923, 0.1445, 0.0492], ["Sb", 0.6314, 0.88, 0.0425], ["Sb", 0.8689, 0.6187, 0.042], ["Ga", 0.0496, 0.2397, 0.0027], ["Ga", 0.2088, 0.0297, 0.0059], ["Ga", 0.9252, 0.7533, 0.9846], ["Ga", 0.3193, 0.4957, 0.9857], ["Ga", 0.4731, 0.2666, 0.0117], ["Ga", 0.7916, 0.9987, 0.008], ["Ga", 0.5261, 0.7292, 0.9975], ["Ga", 0.7181, 0.5139, 0.9976], ["O", 0.9022, 0.3523, 0.7876], ["O", 0.0096, 0.9688, 0.507], ["La", 0.1681, 0.9041, 0.6219], ["O", 0.719, 0.5007, 0.9402], ["O", 0.1924, 0.5161, 0.9518], ["Ta", 0.2351, 0.1225, 0.7661], ["Ta", 0.988, 0.2294, 0.8075], ["La", 0.9775, 0.5212, 0.8176], ["O", 0.2014, 0.4635, 0.6681], ["O", 0.1135, 0.6659, 0.8368], ["O", 0.2779, 0.7517, 0.9292], ["Ta", 0.7572, 0.6456, 0.7256], ["La", 0.6359, 0.9376, 0.7281], ["La", 0.6776, 0.6949, 0.8188], ["La", 0.2371, 0.4128, 0.7417], ["O", 0.3161, 0.4629, 0.5739], ["O", 0.8603, 0.2407, 0.6756], ["Ta", 0.7821, 0.0113, 0.8326], ["O", 0.4965, 0.6799, 0.5732], ["O", 0.1147, 0.1341, 0.6444], ["La", 0.5711, 0.4009, 0.7483], ["O", 0.827, 0.9817, 0.6223], ["Ta", 0.4783, 0.4798, 0.8348], ["O", 0.5208, 0.3301, 0.8192], ["O", 0.1062, 0.1151, 0.981], ["O", 0.1067, 0.3484, 0.8053], ["Ta", 0.7215, 0.177, 0.5524], ["La", 0.7055, 0.3342, 0.8574], ["O", 0.2274, 0.6836, 0.5075], ["O", 0.8997, 0.9681, 0.8896], ["La", 0.6374, 0.5748, 0.5542], ["O", 0.8649, 0.8901, 0.9811], ["O", 0.0932, 0.1158, 0.7922], ["O", 0.4356, 0.6327, 0.6528], ["O", 0.0803, 0.8272, 0.7809], ["O", 0.7567, 0.5503, 0.6737], ["Ta", 0.0602, 0.4731, 0.6487], ["Ta", 0.1214, 0.6458, 0.5492], ["Ta", 0.4855, 0.182, 0.6958], ["O", 0.7531, 0.3753, 0.724], ["O", 0.8185, 0.5274, 0.5912], ["Ta", 0.8268, 0.6362, 0.6314], ["O", 0.4855, 0.4464, 0.5089], ["Ta", 0.8281, 0.5834, 0.9052], ["O", 0.8455, 0.5927, 0.7659], ["O", 0.5404, 0.2128, 0.9641], ["Ta", 0.2358, 0.1346, 0.6769], ["O", 0.6269, 0.506, 0.8178], ["La", 0.9882, 0.8339, 0.8506], ["O", 0.7504, 0.2441, 0.9157], ["O", 0.5808, 0.4501, 0.6055], ["O", 0.8903, 0.7731, 0.6129], ["La", 0.4109, 0.3114, 0.9167], ["O", 0.6854, 0.0483, 0.7931], ["Ta", 0.5253, 0.7407, 0.6304], ["O", 0.173, 0.0337, 0.7195], ["O", 0.0295, 0.9875, 0.5836], ["O", 0.4119, 0.5301, 0.9404], ["O", 0.9995, 0.4117, 0.7041], ["O", 0.3621, 0.8443, 0.4764], ["O", 0.2359, 0.0113, 0.5608], ["O", 0.8138, 0.7447, 0.6826], ["La", 0.9745, 0.3919, 0.5546], ["O", 0.2615, 0.3168, 0.5032], ["O", 0.8422, 0.4601, 0.866], ["O", 0.6765, 0.6965, 0.6165], ["O", 0.416, 0.527, 0.7872], ["O", 0.6767, 0.645, 0.8896], ["O", 0.1302, 0.8988, 0.8931], ["O", 0.0504, 0.7548, 0.954], ["Ta", 0.4074, 0.8691, 0.7991], ["La", 0.4084, 0.4341, 0.6387], ["O", 0.4879, 0.9702, 0.7685], ["Ta", 0.8914, 0.3145, 0.7236], ["O", 0.592, 0.595, 0.9836], ["O", 0.9669, 0.5953, 0.6557], ["O", 0.5702, 0.9905, 0.9351], ["La", 0.9203, 0.1418, 0.9138], ["O", 0.8825, 0.6653, 0.8582], ["La", 0.8709, 0.8761, 0.5502], ["O", 0.2036, 0.3204, 0.913], ["O", 0.4678, 0.6108, 0.8699], ["O", 0.2067, 0.7416, 0.5847], ["O", 0.3019, 0.014, 0.7966], ["O", 0.8143, 0.0649, 0.5428], ["O", 0.5551, 0.315, 0.6767], ["Ta", 0.1919, 0.727, 0.7895], ["O", 0.0859, 0.5329, 0.5922], ["O", 0.8071, 0.2738, 0.5839], ["O", 0.011, 0.737, 0.5422], ["O", 0.7086, 0.057, 0.8804], ["O", 0.5563, 0.4339, 0.8933], ["O", 0.8649, 0.1717, 0.8385], ["O", 0.5113, 0.76, 0.7889], ["La", 0.7418, 0.8819, 0.9215], ["O", 0.359, 0.1223, 0.7245], ["O", 0.8843, 0.385, 0.4879], ["O", 0.0637, 0.2223, 0.862], ["O", 0.5471, 0.1923, 0.8835], ["La", 0.3708, 0.7961, 0.5458], ["O", 0.6178, 0.61, 0.482], ["O", 0.2933, 0.2487, 0.7915], ["O", 0.0004, 0.3519, 0.6236], ["O", 0.1809, 0.5944, 0.7618], ["Ta", 0.8746, 0.8818, 0.6597], ["O", 0.3102, 0.793, 0.7564], ["O", 0.8352, 0.7083, 0.9407], ["O", 0.0203, 0.9036, 0.6709], ["O", 0.5386, 0.2092, 0.7483], ["O", 0.1869, 0.2407, 0.7196], ["La", 0.7146, 0.3727, 0.6427], ["O", 0.3285, 0.4244, 0.8563], ["O", 0.2995, 0.7645, 0.8319], ["La", 0.2658, 0.6068, 0.8827], ["Ta", 0.0826, 0.4277, 0.9297], ["La", 0.9975, 0.9825, 0.7433], ["La", 0.4318, 0.068, 0.5903], ["O", 0.7515, 0.7535, 0.5215], ["La", 0.4378, 0.659, 0.7262], ["Ta", 0.2046, 0.3016, 0.8546], ["O", 0.6903, 0.2475, 0.5039], ["O", 0.4179, 0.2544, 0.5665], ["Ta", 0.1664, 0.8461, 0.9421], ["O", 0.5571, 0.7915, 0.6844], ["O", 0.0467, 0.1987, 0.5567], ["Ta", 0.3721, 0.3698, 0.5363], ["O", 0.7241, 0.7751, 0.7539], ["O", 0.5591, 0.0653, 0.6764], ["O", 0.9582, 0.5227, 0.9317], ["O", 0.936, 0.1803, 0.7517], ["O", 0.5243, 0.7439, 0.9397], ["O", 0.3604, 0.2256, 0.6571], ["O", 0.9128, 0.9646, 0.8055], ["Ta", 0.6347, 0.1364, 0.9275], ["O", 0.8274, 0.9555, 0.7071], ["O", 0.4626, 0.9759, 0.5289], ["O", 0.2995, 0.0148, 0.6473], ["O", 0.3685, 0.3504, 0.985], ["O", 0.7451, 0.8625, 0.8463], ["O", 0.6085, 0.1348, 0.5845], ["O", 0.7621, 0.0662, 0.9581], ["O", 0.1394, 0.115, 0.4822], ["O", 0.6173, 0.5899, 0.7368], ["O", 0.2698, 0.957, 0.9603], ["Ta", 0.5592, 0.576, 0.9236], ["La", 0.4223, 0.8958, 0.9149], ["Ta", 0.1023, 0.0634, 0.54], ["O", 0.4071, 0.4603, 0.712], ["La", 0.4712, 0.1367, 0.8154], ["O", 0.1048, 0.4575, 0.8738], ["O", 0.0534, 0.5262, 0.5122], ["O", 0.4464, 0.8616, 0.6106], ["La", 0.9416, 0.148, 0.6191], ["O", 0.4525, 0.9342, 0.849], ["O", 0.3136, 0.2006, 0.8654], ["O", 0.0065, 0.3045, 0.9523]]}, "definitions": "The barrier for holes is the channel's valence edge less the insulator's, and that for electrons is the insulator's conduction edge less the channel's. By our own rule, the glass's valence edge passes over one filled level for every 20 anions, which in oxides usually puts it 0.2 to 0.7 eV under the highest, and with nitrogen can put it further. Its conduction edge passes over up to as many empty levels that are spread over fewer than ten atoms.", "run_times": ["r²SCAN and HSE06 on the channel's crystal in our DFT code (8 atoms): 64 s on 16 vCPUs (AMD EPYC).", "melt, quench and vibrations of the glass with PET-MAD, 6 runs (96 atoms): 707 to 2,110 s each on 4 vCPUs (AMD EPYC, Intel Xeon).", "r²SCAN relaxation of the glass in our DFT code, 6 runs (96 atoms): 249 to 568 s each on 16 vCPUs (AMD EPYC).", "levels of the glass in our DFT code, once with HSE06 and twice with dielectric-dependent PBE0, 6 runs (96 atoms): 239 to 573 s each on 16 vCPUs (AMD EPYC, Intel Xeon).", "melt and quench of the insulator on the channel with PET-MAD, 10 runs (244 atoms): 718 to 1,543 s each on 16 vCPUs (AMD EPYC, Intel Xeon).", "r²SCAN relaxation of the stack in our DFT code, 10 runs (244 atoms): 389 to 604 s each on 16 vCPUs (AMD EPYC, Intel Xeon)."]}